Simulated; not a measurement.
{"formula": "YTa2N4", "space_group": "Cmcm", "property": "surface energy and work function", "of": {"face": "(1 0 0)", "termination": "YTa2N4, with YTa2N4 at 1.56 Å beneath it as cut"}, "method": {"name": "r²SCAN on a slab", "program": "dft", "known_error": "In our r²SCAN tests, work functions were 0.2 eV too low on average and up to 0.7 (37 faces of 16 crystals), and five elements' mean surface energies within 21% of measurement; compounds' are untested."}, "notes": ["The surface stress is rough: in our test on one face of a metal, it went from 0.8 to 1.9 N/m with the mesh and the thickness.", "The slab is bare and stoichiometric. A learned potential (PET-OMat) chose its cut and starting positions, from which r²SCAN relaxed it. A reconstruction may have been missed, and no other thickness was tried.", "The values leave out spin–orbit coupling."], "caution": "Some of these results are doubtful; see the notes after them.", "structure": {"cell": {"a": 3.115, "b": 10.164, "c": 10.323}, "sites": [["Y", "4c", 0, 0.1166, 0.25], ["Ta", "8f", 0, 0.3711, 0.068], ["N", "4a", 0, 0, 0], ["N", "4c", 0, 0.4437, 0.25], ["N", "8f", 0, 0.2681, 0.6119]], "relaxed_in": "r²SCAN", "starting_structure": "a calculated one from the Open Quantum Materials Database", "slab": {"atoms": 98, "thickness_A": 10.9, "surface_cell": {"a": 10.16, "b": 10.32, "gamma": 90.0}}}, "values": {"surface_energy_J_per_m2": 2.22, "work_function_eV": 3.14, "tensile_surface_stress_averaged_over_directions_N_per_m": 1.2, "outer_atoms_move_out_from_slab_middle_A": {"N": {"least": -0.13, "greatest": 0.6}, "Y": 0.03, "Ta": -0.22}}, "ground_state": {"method": "r²SCAN", "program": "dft", "energy_above_hull_meV_per_atom": 0, "magnetic_order": "none"}, "notes_on_the_results": {"notes": ["Relaxing moves N atoms by up to 1.3 Å, so the values are of a face that has rearranged, and may no longer end as it was cut.", "The cut breaks 15.2 Ta–N (2.15 Å), 11.4 Ta–Ta (3.12 to 3.23 Å), 11.4 Y–N (2.35 to 2.41 Å) and 3.8 Y–Y (3.12 Å) bonds per nm², for the two new faces together."]}, "run_times": {"this_property": ["The learned potential PET-OMat, first guess at the structure, which DFT may not use (14 atoms): 8 s on 4 vCPUs (AMD EPYC).", "The learned potential PET-OMat, screening and relaxations of candidate slabs, 3 runs (at most 112 atoms): from 55 s (1 face) to 6.8 min (13 faces) on 16 vCPUs (AMD EPYC), summing to 9.2 min.", "r²SCAN relaxation in a fixed cell (70 atoms, 24 k-points, cell with vacuum, 7 steps): 5 s on one H100 GPU.", "r²SCAN single point (70 atoms, 48 k-points, cell with vacuum): 77 s on 16 vCPUs (AMD EPYC).", "r²SCAN single point, 2 runs (14 atoms): 53 s (1,386 k-points) and 80 s (1,392 k-points) on 4 vCPUs (Intel Xeon 6975P-C).", "r²SCAN relaxation in a fixed cell, 2 runs (cell with vacuum): 60 s (28 atoms, 84 k-points, 6 steps) and 88 s (98 atoms, 16 k-points, 9 steps) on 16 vCPUs (AMD EPYC).", "r²SCAN single point, 3 runs: from 60 s (14 atoms, 1,512 k-points) to 93 s (28 atoms, 198 k-points, cell with vacuum) on 16 vCPUs (AMD EPYC), summing to 3.8 min.", "Together these used 4.6 vCPU-hours and 5 s of an H100.", "These runs were for 3 cuts of its faces together."]}}